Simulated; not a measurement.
{"property": "capture of carriers at a defect's level", "host": "anatase TiO₂", "formula": "TiO2", "space_group": "I4_1/amd", "defect": "vanadium (V, which isn't a vacancy) on a site of Ti", "symbol": "V_Ti", "level": "(+1/0)", "series": ["Capture at the levels of V_Ti in anatase TiO₂", "Capture at the (+1/0) level of V_Ti in anatase TiO₂, alone and with a neighbouring defect", "Capture at the (+1/0) level of defects on a site of Ti in anatase TiO₂", "Capture at the (+1/0) level of V on a cation's site, in several hosts"], "method": "Every value is calculated by DFT, and not measured, in our plane-wave PAW DFT code. Each is under its method's name: the screened hybrid HSE06; DD-r²SCAN, which is r²SCAN with a share of 1/ε∞ = 0.166 of unscreened exact exchange; the middle-range hybrid HISS; or plain r²SCAN, whose gap is too narrow. The cell has 162 sites, on r²SCAN's lattice, with one mean-value k-point and smooth cutoffs centred on 510 eV (HSE06 and HISS) and 540 eV (DD-r²SCAN and r²SCAN). Each charge's start came from a search of many sites, shapes and spins in r²SCAN and HSE06. HSE06 relaxed those starts. To find two states that a downhill path joins, one charge's structure is then given the other charge and relaxed. Each method relaxed both states at those spins, and followed each along the line through the minima, with closed shells kept unpolarised. Lower electronic states were searched for at both minima's structures, and not at the other points. The points take a looser SCF tolerance than the default, which moved a test's energy by under 0.2 meV. Where the carrier leaves its orbital on the defect, the difference of the two curves is extended as a straight line. Levels have Kumagai and Oba's correction (Phys. Rev. B 89, 195205), and count from that method's own band edges. The ions beyond the cell are added, as a second vibration that a point charge displaces, to the relaxation energies, Huang–Rhys factors, light, barriers and cross-sections. Cross-sections follow Alkauskas, Yan and Van de Walle (Phys. Rev. B 90, 075202), on each method's anharmonic curves. All take HSE06's electron–phonon coupling with the bands within 26 meV of the edge, uncorrected for the cell's charge, and a point charge's Sommerfeld factor at HSE06's harmonic mean mass. That analysis is by our own code. There is no spin–orbit coupling, dispersion term, vibrational entropy or narrowing of the gap by vibrations.", "lab_check": {"result": "This kind missed most of the marks that were set before it was compared with measurements. Only its levels passed. The figures are HSE06's, mostly for Si, Ge and GaN, and no gate oxide or silicon nitride was checked.", "levels": "Passed in HSE06 and DD-r²SCAN, and missed in the other two. 55 of 57 were found, and missed by 0.13 eV on average (10% of the gap), and by up to 0.67. DD-r²SCAN's missed by 0.13, HISS's by 0.18 and r²SCAN's by 0.28. Differences within a host missed by 0.14 eV, which is 90% of their mean size, though those over 0.2 eV had the right sign in 93% of pairs. The only three in oxides (Ga₂O₃ and ZnO) were all about 0.4 eV too shallow (34 to 71% of their depth). HSE06's gaps of GaN and AlN are 8% too narrow, and the other hybrids' 5 to 16% too wide. Oxides' gaps may be further off.", "relaxation_energies": "Missed. 20 were too large by 0.17 eV on average (53% of the measured mean), as an offset and not a factor, and the other hybrids' were larger still. In GaN about 0.07 eV of that comes from how the measured ones are defined. Changes within a host were good to 28%, and those over 0.1 eV had the right sign in 96% of pairs. Ten phonon energies were 37% too low, largely as they leave out the ions beyond the cell.", "light": "Missed. All 16 energies were too low, by 0.45 eV on average (17%; DD-r²SCAN's missed by 12% and HISS's by 11%) and by up to 1.3 in ZnO, though changes over 0.2 eV within a host all had the right sign. Ten widths in GaN were within 11% on average, but their order was unreliable.", "cross_sections": "Missed badly. 30 of 44 got a value. The 16 that release under three times their relaxation energy were off by a median factor of 10, and by up to 10⁵. The other 14 were off by a median factor of about 6,000, and by up to 10¹⁰ or more, nearly all too low, as were all 7 at attractive centres.", "barriers": "Missed. The cross-sections' own had a value for only 11, which missed by 0.02 eV on average, or as much as their size. Of the 16 classical barriers on the curves, 8 were under 0.1 eV, and the rest were 0.12 to 2.3 eV. So a high barrier or a small cross-section here doesn't show that the real capture is slow."}, "known_error": "A random sample, of 69 levels of 25 defects, was repeated in HSE06 in a cell about twice as large, at one k-point. In gaps over 2 eV the levels moved by 0.3% of the gap on average, the relaxation energies by 1.5% of their mean and the barriers by 5% of theirs. In narrower gaps those were 1.3%, 7% and 27%, the last mostly in a few cases. Cross-sections typically moved under twofold, but at worst by over 10⁵ (in Ge). By the later, fuller set of those repeats, about one in nine distances between the minima, and one in seven Huang–Rhys factors, moved by 10% or more. Searching 26 crossings in all coordinates changed their barriers by about 20% of their mean, and lowered 5 by over 0.1 eV. In a small cell, VASP's HSE06 repeated 172 sums of the two relaxation energies to 0.3% of their mean in the wider gaps, and to 0.5% in the narrower. In one more it ended in another electronic state, and was 55% higher. A barrier that rests on an extended curve is rough. Searching 47 defects again, with three times the random moves, found a state that was over 0.1 eV lower at 5 of their 154 stable charges (3%), all in oxides.", "definitions": "Q is the mass-weighted distance along the straight line from the higher charge's minimum (x = 0) to the lower's (x = 1). A charge's relaxation energy is its energy at the other's structure above its own minimum. Its phonon energy is from the cell's curvature along Q about that minimum, and its Huang–Rhys factor counts the phonons in its relaxation. A barrier on the curves is the least classical energy at which the two states meet, with the carrier at its band's edge. Tunnelling or a crossing off the line can make a real activation energy far lower, and a repulsive centre's field adds to it. Marcus's is (released − λ)²/4λ, for the mean relaxation energy λ, where the two are within twofold. A capture is inverted if it releases more than the final charge's relaxation energy. Light's energies are vertical ones, between the level and that band's edge. They're given where they lie in the gap and both charges keep the carrier on the defect, and don't show that it glows. A width is at half height, for a Gaussian. It takes one vibration along the line for all those in the cell, and so is narrower than they would give wherever soft and stiff ones both take part. A cross-section is for direct capture by many phonons alone, into one final structure, and is the coefficient over √(3kT/m), with the density-of-states mass. It leaves out capture through excited or hydrogen-like states, other vibrations, Auger capture and light, so a real one can be far larger. The carrier is taken to be in its band, though many oxides trap holes by themselves. A host's atom between the sites, with an empty site beside it, has sometimes just swung aside by about 1 Å, with its bonds whole. A small v is a vacancy.", "notes_with_values_in_HSE06_unless_they_name_another_method": ["In this host HSE06 traps a hole with no defect, about 0.51 eV from its band's edge. So a defect binds one only by as much as its level is deeper than that.", "Some of these results are doubtful; see the notes after them."], "band_gap_eV": {"HSE06": 3.68, "DD-r²SCAN": 3.97, "HISS": 4.47, "r²SCAN": 2.52}, "level_above_valence_band_eV": {"HSE06": 2.07, "DD-r²SCAN": 2.19, "HISS": 2.08, "r²SCAN": 1.84}, "distance_between_the_minima_u½Å": {"HSE06": 2.07, "DD-r²SCAN": 1.95, "HISS": 2.01, "r²SCAN": 1.61}, "longest_move_of_an_atom_Å": {"HSE06": 0.16, "DD-r²SCAN": 0.15, "HISS": 0.16, "r²SCAN": 0.12}, "part_of_each_relaxation_energy_from_ions_beyond_the_cell_eV": 0.24, "states": [{"charge": 1, "net_spin_μB": 0, "structure_in_HSE06": "One V lies on a 6-fold site of Ti, with 6 O at 1.72 to 2.03 Å.", "relaxation_energy_eV": {"HSE06": 0.93, "DD-r²SCAN": 0.92, "HISS": 1.02, "r²SCAN": 0.77}, "phonon_energy_meV": {"HSE06": 43, "DD-r²SCAN": 44, "HISS": 46, "r²SCAN": 44}, "Huang_Rhys_factor": {"HSE06": 19.0, "DD-r²SCAN": 18.0, "HISS": 19.0, "r²SCAN": 14.0}}, {"charge": 0, "net_spin_μB": 1, "structure_in_HSE06": "One V lies on a 6-fold site of Ti, with 6 O at 1.76 to 2.08 Å.", "relaxation_energy_eV": {"HSE06": 1.16, "DD-r²SCAN": 1.12, "HISS": 1.28, "r²SCAN": 0.79}, "phonon_energy_meV": {"HSE06": 42, "DD-r²SCAN": 44, "HISS": 46, "r²SCAN": 45}, "Huang_Rhys_factor": {"HSE06": 24.0, "DD-r²SCAN": 22.0, "HISS": 25.0, "r²SCAN": 14.0}}], "electron_capture": {"reaction": "V_Ti(+1) + e⁻ → V_Ti(0)", "centre": "attractive", "energy_released_eV": {"HSE06": 1.61, "DD-r²SCAN": 1.78, "HISS": 2.38, "r²SCAN": 0.68}, "barrier_rests_on_an_extended_curve_in": "HSE06, DD-r²SCAN, HISS and r²SCAN", "barrier_on_the_curves_eV": {"HSE06": 0.05, "r²SCAN": 0.01}, "Marcus's_barrier_eV": {"HSE06": 0.08, "DD-r²SCAN": 0.14, "HISS": 0.33, "r²SCAN": 0.0}, "emitted_light_eV": {"HSE06": 0.45, "DD-r²SCAN": 0.66, "HISS": 1.1}, "absorbed_light_that_frees_the_carrier_eV": {"HSE06": 2.54, "DD-r²SCAN": 2.69, "HISS": 3.4, "r²SCAN": 1.46}, "direct_multiphonon_cross_section_at_300_K_cm²": {"HSE06": 1.2e-14, "DD-r²SCAN": 2.9e-15, "HISS": 9.9e-17, "r²SCAN": 2.1e-14}, "its_range_among_the_hybrids_in_decades": 2.1, "in_HSE06": {"coupling_eV_per_u½Å": 0.037, "coupling_taken_at": "V_Ti(0)", "Sommerfeld_factor_at_300_K": 2.9, "coefficient_at_300_K_cm³_per_s": 1.5e-07, "cross_section_cm²": {"150 K": 1.8e-14, "450 K": 9.6e-15}, "its_activation_energy_near_300_K_eV": -0.01}}, "hole_capture": {"reaction": "V_Ti(0) + h⁺ → V_Ti(+1)", "centre": "neutral", "energy_released_eV": {"HSE06": 2.07, "DD-r²SCAN": 2.19, "HISS": 2.08, "r²SCAN": 1.84}, "Marcus's_barrier_eV": {"HSE06": 0.25, "DD-r²SCAN": 0.34, "HISS": 0.19, "r²SCAN": 0.36}, "emitted_light_eV": {"HSE06": 1.13, "DD-r²SCAN": 1.28, "HISS": 1.07, "r²SCAN": 1.06}, "its_width_at_0_K_eV": {"HSE06": 0.48, "DD-r²SCAN": 0.49, "HISS": 0.51, "r²SCAN": 0.49}, "absorbed_light_that_frees_the_carrier_eV": {"HSE06": 3.22, "DD-r²SCAN": 3.31, "HISS": 3.36}, "direct_multiphonon_cross_section_at_300_K_cm²": {"HSE06": 1.1e-20, "DD-r²SCAN": 1.9e-21, "HISS": 4.5e-20, "r²SCAN": 3.1e-20}, "its_range_among_the_hybrids_in_decades": 1.4, "in_HSE06": {"coupling_eV_per_u½Å": 0.011, "coupling_taken_at": "V_Ti(0)", "Sommerfeld_factor_at_300_K": 1.0, "coefficient_at_300_K_cm³_per_s": 1.1e-13, "cross_section_cm²": {"150 K": 6.1e-21, "450 K": 2.8e-20}, "its_activation_energy_near_300_K_eV": 0.05}}, "agreement_between_methods": {"the_level_lies": {"in the gap's upper half": "HSE06, DD-r²SCAN and r²SCAN", "in the gap's lower half": "HISS"}, "the_lower_barrier_on_the_curves_is": {"the electron's": "HSE06, DD-r²SCAN, HISS and r²SCAN"}, "the_electron's_capture_is": {"inverted": "HSE06, DD-r²SCAN and HISS", "not inverted": "r²SCAN"}, "the_hole's_capture_is": {"inverted": "HSE06, DD-r²SCAN, HISS and r²SCAN"}, "range_of_λ_among_the_hybrids_as_percent_of_its_mean": 12}, "atoms_in_HSE06": {"orbital_that_takes_the_carrier": "By Löwdin's projections at x = 0.5 and one k-point, which can make like atoms differ, it has 76% on V1 (mostly d) and 6% on O2 (mostly p), and 0% on the half of the atoms that is furthest from the defect.", "bonds_and_near_distances_that_change_most_Å_from_+1_to_0": ["O2–V1 1.719 → 1.947", "Ti3–O2 2.099 → 1.905", "Ti1–O2 2.153 → 1.966", "O3–V1 1.893 → 2.078", "O7–Ti3 1.840 → 1.955", "O3–Ti2 1.998 → 1.900"], "columns": "atom | place at x = 0, in Å from the defect's middle | move to x = 1, in Å | moments at x = 0 and 1, in μB | Bader charges likewise", "nearest_atoms": ["V1 | 0.00 0.00 0.00 | -0.12 0.01 0.06 | 0.00 0.93 | 2.46 2.29", "O1 | -0.12 -1.69 -0.30 | 0.01 -0.01 -0.07 | 0.00 -0.03 | -1.08 -1.17", "O2 | 1.69 0.13 0.30 | 0.10 0.02 0.12 | 0.00 0.02 | -1.08 -1.20", "O3 | -0.14 0.09 -1.89 | 0.02 0.01 -0.13 | 0.00 0.02 | -1.17 -1.20", "O4 | -0.09 0.14 1.89 | -0.03 -0.02 0.04 | 0.00 0.00 | -1.17 -1.19", "O5 | -1.99 0.13 0.41 | -0.04 0.01 0.01 | 0.00 0.02 | -1.19 -1.20", "O6 | -0.13 1.99 -0.41 | 0.01 -0.02 0.00 | 0.00 0.00 | -1.19 -1.21", "Ti1 | 1.77 0.14 2.45 | 0.03 -0.01 -0.07 | 0.00 0.01 | 2.44 2.45", "Ti2 | -0.14 2.03 -2.36 | 0.02 -0.07 -0.01 | 0.00 0.01 | 2.45 2.45", "Ti3 | 3.76 0.12 -0.03 | -0.11 0.00 0.01 | 0.00 0.01 | 2.44 2.45", "O7 | 5.55 0.12 0.40 | 0.00 0.00 0.03 | 0.00 0.00 | -1.21 -1.23"]}, "curves_in_HSE06": {"columns": "x | Q in u½Å | the cell's energy in eV above its own minimum, of V_Ti(+1) | of V_Ti(0). Brackets mark a point that the curve leaves out, as one charge's electrons are changing their state there or before it, and a dash one that wasn't obtained.", "points": ["-1.28 | -2.66 | 2.650 | –", "-1.01 | -2.09 | 1.446 | –", "-0.72 | -1.49 | 0.646 | –", "-0.42 | -0.86 | 0.190 | (1.705)", "0.00 | 0.00 | 0.000 | (0.913)", "0.25 | 0.52 | 0.053 | 0.514", "0.50 | 1.04 | 0.195 | 0.227", "0.75 | 1.56 | 0.409 | 0.057", "1.00 | 2.07 | 0.689 | 0.000", "1.39 | 2.89 | 1.271 | 0.146", "1.79 | 3.71 | 2.083 | 0.621", "2.16 | 4.49 | 3.133 | 1.429", "2.53 | 5.24 | 4.520 | 2.635"]}, "host_crystal": {"primitive_cell_Å": ["-3.7775 0.0000 0.0000", "0.0000 -3.7775 0.0000", "1.8888 1.8888 4.7904"], "supercell_matrix": [[2, -1, 2], [1, -2, -2], [4, 1, 1]], "nearest_image_Å": 12.8, "means_over_directions_in_r²SCAN": {"optical_permittivity": 6.02, "static_permittivity": 47.8, "mean_longitudinal_optical_phonon_meV": 100}, "masses_of_one_band_and_valley_in_HSE06": {"electron": {"density_of_states": 0.86, "harmonic_mean": 0.61}, "hole": {"density_of_states": 1.5, "harmonic_mean": 1.4}}}, "notes_on_the_results": {"notes_with_values_in_HSE06_unless_they_name_another_method": ["In HSE06, DD-r²SCAN, HISS and r²SCAN the carrier changes its orbital on the defect between the minima. The curves keep to one orbital, so barriers beyond that change are less sure."]}, "run_times": ["HSE06 relaxation and search for lower electronic states in our DFT code, 3 runs (162 atoms): 35 to 54 s each on one H100.", "HSE06 in our DFT code: both charges' relaxations, the points of both curves, and the searches for lower electronic states (162 atoms): 233 s on one H100.", "HSE06 relaxation of the perfect supercell, and band edges in the primitive cell, in our DFT code (162 atoms): 15 s on one H100.", "HSE06 electron–phonon couplings with the band edges in our DFT code (162 atoms): 187 s on one H100.", "DD-r²SCAN in our DFT code: both charges' relaxations, the points of both curves, and the searches for lower electronic states (162 atoms): 325 s on one H100.", "DD-r²SCAN relaxation of the perfect supercell, and band edges in the primitive cell, in our DFT code (162 atoms): 18 s on one H100.", "HISS in our DFT code: both charges' relaxations, the points of both curves, and the searches for lower electronic states (162 atoms): 291 s on one H100.", "HISS relaxation of the perfect supercell, and band edges in the primitive cell, in our DFT code (162 atoms): 43 s on one H100.", "r²SCAN in our DFT code: both charges' relaxations, the points of both curves, and the searches for lower electronic states (162 atoms): 1,423 s on 32 vCPUs (AMD EPYC 9755).", "r²SCAN relaxation of the perfect supercell, and band edges in the primitive cell, in our DFT code (162 atoms): 27 s on 32 vCPUs (AMD EPYC 9755)."]}